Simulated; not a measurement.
{"defect": "a dangling bond on C, backed by three C (a C on a Si site of the top layer)", "passivant": "CH₃", "place": "1.1 Å into the 4H-SiC from interface 1, the Si face, (0001), of 4H-SiC under SiO₂", "stack": "SiO₂ on the polar faces of 4H-SiC (model 4)", "series": ["one dangling bond's passivants (at H183, a dangling bond on C, backed by three C (a C on a Si site of the top layer)) in a stack of SiO₂ on the polar faces of 4H-SiC (model 4), by the passivant"], "model": "The clean cell has 280 atoms and is 11.1 × 11.1 Å in the plane. It repeats 15 Å of 4H-SiC and 11 Å of amorphous SiO₂, with no vacuum. In the plane the 4H-SiC has r²SCAN's lattice constant (a = 3.078 Å). The film is one small, fully bonded network of about 2.3 g/cm³, which stands in for the glass. Interface 1 has 11 Si–O bonds to the film, with one C adatom on a hollow between three Si (the H3 site) and one C atom on a Si site of the top plane. Interface 2 has six C–Si and three C–O bonds to the film. The cell is one of 48 networks that were annealed by switching bonds under a model of springs, with eight H atoms on chosen sorts of site. The learned potential PET-MAD relaxed the lowest, and r²SCAN chose among eight for a low energy, a clean gap, a small field in the channel and a usual density. The cell was aged until 47 anneals and pushes with PET-MAD proposed nothing that r²SCAN put 0.01 eV lower. r²SCAN then relaxed its atoms and its period. A real interface has many local structures, and this is only one.", "method": "Plane-wave PAW DFT in our DFT code, with waves that fade out about a cutoff of 510 eV and end at 561, the one k-point (¼, ¼, ¼) and 0.01 eV of Gaussian smearing. The meta-GGA r²SCAN and the screened hybrid HSE06 each relaxed all the atoms, at a fixed lattice. The learned potential PET-MAD, which knows no charge, relaxed 11 starts of the bare defect and 70 with the passivant, and proposed their forms. Rough neutral single points, and then the relaxed states' orbitals, suggested which charges could be stable with the Fermi level between about -1.6 and 4.7 eV on HSE06's scale below. No charge past ±4 was tried, nor past ±2 in a cell that differs from the clean one only by an O atom or an added H. r²SCAN relaxed the likeliest forms, and any that were built by rule, with the charge +1, 0 or −1 when bare and 0 with the passivant. In each charge that the passivated one held, it also relaxed any new form among the lowest two that another learned potential found from those forms and 32 or more distortions. For the passivated defect that search had two rounds, whose starts and forms are counted together, repeats included. The second had more and other distortions, and handed up to twice as many forms to r²SCAN. HSE06 relaxed the lowest of them, and further starts. Each charge's lowest state was then solved again with a free spin and a search for lower electronic states. A charge counts only if it stays at the defect, and its periodic images are removed by this study's own solution of Komsa and Pasquarello's model for layered dielectrics. The single points are only of the charges that HSE06 holds. So small a cell can't show a shallow level. A layer's band edges are calculated apart, in the same functional on a k-mesh, and lined up by the potential at its inner atoms. They are the bulk material's, and lack a thin layer's confinement, though a monolayer's are those of the lone sheet. A crystal's have r²SCAN's shift from spin–orbit coupling, which nothing else has, and a glass's lie in the tails of its bands. No energy has vibrations or temperature.", "known_errors": "Against 10 measured activation energies of H₂'s reaction with dangling bonds and of the H's loss, with zero-point terms, HSE06 was 0.35 eV off on average (16% of their size). That missed our marks, but beat predicting no change between like cases. The others' mean misses were: HISS 0.36 eV (17%), r²SCAN 0.39 eV (18%). At the Si and Ge of a channel, its barriers counted from H₂ in the gas were on average 0.33 eV too low (21%), and its energies to free an H atom 0.48 eV too high (18%). Some of the measured barriers count from H₂ dissolved in the oxide, which could move that first error by 0.1 eV (6%) either way. Those are all in Si, SiGe, SiC or SiO₂, and no other material's, passivant's or step's energy was checked. r²SCAN's anharmonic X–H stretches were on average 2.6% from 12 measured ones, some of them on free surfaces. That failed our check, as it did no better between like cases than predicting no change. Against 10 measured levels of dangling bonds at Si and SiC under SiO₂, HSE06 was 0.58 eV off on average (28% of the gap). That failed our check, as it did no better between like cases than predicting no change. On Si its +1/0 levels were on average 0.31 eV too low (28%), and its 0/−1 levels 0.13 eV too high (12%). On SiC those of a C adatom over a second-layer C, which may not be the measured centre, were 2.01 eV too high (62%). On the hollow site, which was tried afterwards, its +1/0 level was 0.43 eV too low (13%), and its 0/−1 level 0.92 eV too high (28%). Against 46 measured levels of main-group defects in bulk crystals, placed in the middle of such stacks' channels, HSE06 gave a value for 43, and was 0.13 eV off on average (7% of the gap). That missed our marks, but beat predicting no change between like cases. Against 24 measured levels of transition metals placed likewise, HSE06 was 0.18 eV off on average (13% of the gap). That passed our check. Against 9 measured levels in insulators, which are less surely assigned, HSE06 gave a value for 7, and was 0.54 eV off on average (8% of the insulator's calculated gap), mostly too low. That missed our marks, but beat predicting no change between like cases. Against 36 measured valence offsets at insulators, HSE06 was 0.73 eV off on average (36% of their size), mostly too low. That missed our marks, but beat predicting no change between like cases. HSE06's isotropic hyperfine couplings were a median of 22% from 9 measured ones. That missed our marks, but beat predicting no change between like cases. This stack's HSE06 barrier for holes from 4H-SiC into amorphous SiO₂, at its (0001) face, is 0.30 eV (11%) under the median of 4 laboratories' measurements, which span 1.1 eV. This stack's HSE06 barrier for electrons from the valence edge of 4H-SiC into amorphous SiO₂, at its (0001) face, is 1.05 eV (18%) under one laboratory's measurement. A 4×4 k-mesh moved r²SCAN's formation energies of seven defects by up to 0.03 eV (about 1%) in a stack on Si that is 12 Å wide, and a Si vacancy's by 0.18 eV (about 5%) in one of 11 Å. The search for forms had one round unless the method says two, and it can miss a lower one, above all in a glass. After one round, a harder search put some charge over 0.1 eV lower in r²SCAN in 18 of 70 random defects, by 0.55 eV on average (19% of those formation energies) and up to 1.3. After two, a third round did so in 8 of 50 others, by 0.47 eV on average (23% of those formation energies) and up to 1.0. A state with fewer than two unpaired electrons had our DFT code's light search for lower electronic states, and its standard one lowered none of 180 such states. In 139 defects, VASP's r²SCAN levels on the same structures differed by 0.02 eV on average (0.8% of the first layer's HSE06 gap). In 73 cases drawn at random, a wider search from another seed found a passivated form over 0.1 eV lower in r²SCAN for 21, by up to 3.44 eV (74% of its binding energy). In 69 cases, VASP's r²SCAN binding energy on the same structures differed by 0.03 eV on average (0.5%).", "notes": ["The stack was built round an H atom at this site, so a larger passivant may have less room than one that was there as the insulator grew.", "In each charge the search preferred forms in which the passivant stays as a cap on that atom. One with other bonds can be lower.", "Bare: At a level outside the gap of 4H-SiC, one of the two charges would in time give its carrier to those bands. It stays at the defect here, since this thin cell's gap is wider or its own atoms hold it.", "With the passivant: No other charge was run, as no form had an orbital at the defect that could take one in that range. This cell can't show a shallow level.", "With the passivant: The defect may have further levels in its own layer's wider gap, since a charge whose orbital lies in the bands of 4H-SiC can't be kept on it here.", "With the passivant: In charge 0 it lies 0.6 Å into the amorphous SiO₂ from interface 1, the Si face, (0001), of 4H-SiC under SiO₂."], "conventions": "Edges, levels and orbitals count from each functional's own valence edge of 4H-SiC, where that layer comes nearest to the bare defect. A built-in field makes that edge vary with depth, which moves any energy that changes the charge. A binding energy is what it takes to remove the passivant, and a reaction energy is negative where passivation gives energy off. A solid element has its r²SCAN structure, a dense k-mesh, and no spin unless it's Cr, Mn, Fe, Co or Ni. An energy at an edge or at mid-gap has the Fermi level there in 4H-SiC, and each defect in its lowest held charge. Atoms keep their numbers in the clean stack, added ones follow those, and z runs across the layers. Each near atom is at its periodic image nearest the defect, so a bond may cross the cell's edge. An IAO charge is an atom's charge in our DFT code's intrinsic atomic orbitals.", "band_edges_eV": {"HSE06": {"4H-SiC": {"valence": 0.0, "conduction": 3.13}, "amorphous SiO₂": {"valence": -2.52, "conduction": 4.95}}, "HISS": {"4H-SiC": {"valence": 0.0, "conduction": 3.67}, "amorphous SiO₂": {"valence": -2.87, "conduction": 5.67}}, "TASK": {"4H-SiC": {"valence": 0.0, "conduction": 2.96}, "amorphous SiO₂": {"valence": -2.3, "conduction": 6.19}}, "r²SCAN": {"4H-SiC": {"valence": 0.0, "conduction": 2.6}, "amorphous SiO₂": {"valence": -2.1, "conduction": 4.26}}, "G₀W₀ from HSE06, in the bulk crystal, on HSE06's scale, with no like correction to the defect's levels": {"known_error": "G₀W₀'s edges aren't shown to be better than the hybrids'. It has no vertex terms or vibrations, its gap of Si is 1.41 eV, or 26% over the 1.12 measured at room temperature, and a start from r²SCAN made seven crystals' gaps 6 to 15% narrower.", "4H-SiC": {"valence": -0.68, "conduction": 3.01}}}, "binding_energy_eV": {"against a free CH₃ radical": {"with both in charge 0": {"HSE06": 2.71, "HISS": 2.8, "r²SCAN": 2.7}, "at the valence edge": {"HSE06": 1.23, "HISS": 1.13, "r²SCAN": 1.65}, "at mid-gap": {"HSE06": 2.71, "HISS": 2.8, "r²SCAN": 2.7}, "at the conduction edge": {"HSE06": 2.71, "HISS": 2.8, "r²SCAN": 2.7}}}, "reaction_energy_at_mid-gap_eV": {"exchanging atoms with graphite and H₂ molecules": {"HSE06": -1.6, "HISS": -1.8, "r²SCAN": -1.6}, "from CH₄, giving off 1/2 H₂": {"HSE06": -0.23, "HISS": -0.35, "r²SCAN": -0.36}}, "effect on the gap of 4H-SiC": {"bare, it has a deep level in the gap; with the passivant, it is neutral across the gap": ["HSE06", "HISS", "r²SCAN"]}, "lowest_held_charges_as_the_Fermi_level_rises_through_that_gap": {"bare": {"HSE06": ["+1", "0"], "HISS": ["+1", "0"], "TASK": ["+1", "0"], "r²SCAN": ["+1", "0"]}, "passivated": {"HSE06": ["0"], "HISS": ["0"], "r²SCAN": ["0"]}}, "charge_transition_levels_eV": {"bare": {"+1/0": {"HSE06": 1.48, "HISS": 1.66, "TASK": 1.17, "r²SCAN": 1.05}, "0/−1": {"HSE06": 3.35, "HISS": 3.95, "TASK": 3.08, "r²SCAN": 2.87}}, "passivated": "No deep level was found."}, "agreement_of_the_functionals": {"spread_of_the_binding_energy_at_mid-gap": "0.10 eV, or 4% of HSE06's binding energy", "all_give_the_reaction_with_the_elements_one_sign": true, "all_give_one_effect_on_the_gap": true}, "bare_at_mid-gap_in_HSE06": [{"charge": "0", "net_spin_moment_mu_B": 1, "atoms": [{"atom": "C169", "bonds_angstrom": {"C153": 1.575, "C152": 1.575, "C155": 1.578}, "bond_angles_degrees": [117.2, 117.7, 117.8], "iao_charge": 0.01, "iao_charge_in_the_clean_stack": -0.1}], "largest_move_of_a_host_atom_angstrom": {"within 5 Å": 0.17, "beyond": 0.01}, "hirshfeld_spins": {"C169": 0.57}, "hyperfine_couplings_MHz": [{"atom": "C169", "isotope": "C-13", "isotropic": 177.4, "principal_values": [105.4, 105.4, 321.3]}, {"atom": "Si137", "isotope": "Si-29", "isotropic": -73.7, "principal_values": [-85.5, -68.0, -67.5]}, {"atom": "Si140", "isotope": "Si-29", "isotropic": -73.6, "principal_values": [-85.3, -68.1, -67.5]}, {"atom": "C153", "isotope": "C-13", "isotropic": -19.7, "principal_values": [-21.7, -20.1, -17.3]}], "localised_orbitals": [{"eV": 1.12, "spin": "up", "filling": 1.0, "share_on_the_near_atoms": 0.83, "largest_shares": {"C169": 0.44}}], "included_correction_for_periodic_images_eV": 0.0}], "passivated_in_HSE06": [{"charge": "0", "net_spin_moment_mu_B": 0, "atoms": [{"atom": "C281", "bonds_angstrom": {"H283": 1.076, "H284": 1.078, "H282": 1.083, "C169": 1.515}, "bond_angles_degrees": [106.8, 107.6, 108.1, 110.7, 110.7, 112.7], "iao_charge": -0.48}, {"atom": "H282", "bonds_angstrom": {"C281": 1.083}, "iao_charge": 0.16}, {"atom": "H283", "bonds_angstrom": {"C281": 1.076}, "iao_charge": 0.17}, {"atom": "H284", "bonds_angstrom": {"C281": 1.078}, "iao_charge": 0.17}, {"atom": "C169", "bonds_angstrom": {"C281": 1.515, "C152": 1.647, "C153": 1.655, "C155": 1.658}, "bond_angles_degrees": [104.8, 105.8, 108.5, 111.9, 112.2, 113.1], "iao_charge": 0.1, "iao_charge_in_the_clean_stack": -0.1}], "new_bonds_angstrom": {"C169–C281": 1.51, "C281–H282": 1.08, "C281–H283": 1.08, "C281–H284": 1.08}, "largest_move_of_a_host_atom_angstrom": {"within 5 Å": 0.18, "beyond": 0.06}, "included_correction_for_periodic_images_eV": 0.0, "near_atoms_angstrom": {"C281": [0.0, 0.0, 0.07], "H283": [0.45, 0.9, 0.45], "H282": [0.58, -0.84, 0.42], "H284": [-0.98, -0.1, 0.51], "C169": [-0.04, 0.03, -1.45], "C155": [1.49, 0.48, -1.9], "C152": [-0.43, -1.5, -1.91], "C153": [-1.19, 1.13, -1.92], "O280": [1.81, 0.42, 2.4], "O233": [1.89, 2.43, 0.25], "O225": [-3.06, 0.49, 0.34], "O241": [-1.0, 2.95, 0.26], "O264": [-2.39, -2.09, 0.24], "O249": [-0.58, 1.63, 2.67], "O246": [0.84, -3.05, 0.34], "O234": [3.13, -0.57, 0.39], "Si172": [2.91, -0.66, -1.25], "Si177": [0.79, -2.88, -1.3], "Si173": [2.0, 2.26, -1.38], "Si167": [-2.99, 0.76, -1.3], "Si192": [2.92, -0.67, 1.99], "Si205": [-0.9, 3.01, 1.87], "Si214": [-3.43, -1.0, 0.9], "O226": [2.34, -2.13, 2.27], "Si137": [-0.46, -1.65, -3.83]}}], "hydrogen's_vibrations_in_r²SCAN": {"charge": "0", "stretches_with_only_that_bond's_atoms_moving_per_cm": [{"bond": "C281–H284", "length_angstrom": 1.078, "with_H": {"harmonic": 3228, "anharmonic_fundamental": 3122}, "with_D": {"harmonic": 2370, "anharmonic_fundamental": 2312}}]}, "binding_energy_in_a_second_code_eV": {"about": "r²SCAN single points on the same structures, against a free CH₃ radical, with both cells in charge 0 and no correction for their images.", "VASP 6.6.1": 2.71, "our DFT code": 2.7}, "run_times": ["r²SCAN relaxation in our DFT code, 4 runs (279 to 280 atoms): 35 to 208 s each on 16 vCPUs (AMD EPYC, Intel Xeon).", "search of the defect's forms with the learned potential PET-MAD, 3 runs (279 to 283 atoms): 244 to 756 s each on 16 vCPUs (AMD EPYC, Intel Xeon).", "r²SCAN single point with a search for lower states in our DFT code, 4 runs (279 to 280 atoms): 97 to 285 s each on 16 vCPUs (AMD EPYC, Intel Xeon).", "r²SCAN rough single points on the proposed forms in our DFT code, 5 runs (279 to 283 atoms): 53 to 110 s each on 16 vCPUs (AMD EPYC 9755, Intel Xeon, Intel Xeon 6975P-C).", "HSE06 relaxation in our DFT code (280 atoms): 266 s on 16 vCPUs (AMD EPYC).", "HSE06 single point with a search for lower states in our DFT code, 4 runs (279 to 280 atoms): 32 to 41 s each on one H200.", "HSE06 relaxation in our DFT code, 3 runs (279 atoms): 14 to 23 s each on one H200.", "HISS single point with a search for lower states in our DFT code, 4 runs (279 to 280 atoms): 43 to 75 s each on one H200.", "TASK single point with a search for lower states in our DFT code, 4 runs (279 to 280 atoms): 117 to 280 s each on 16 vCPUs (AMD EPYC, Intel Xeon).", "r²SCAN relaxation in our DFT code, 5 runs (283 atoms): 10 to 16 s each on one H100.", "relaxations with a learned potential, and not DFT, 2 runs (283 atoms): 10 to 16 s each on one shared H100.", "r²SCAN single point with a search for lower states in our DFT code (283 atoms): 12 s on one H100.", "HSE06 relaxation in our DFT code (283 atoms): 13 s on one H100.", "HSE06 single point with a search for lower states in our DFT code (283 atoms): 30 s on one H100.", "HISS single point with a search for lower states in our DFT code (283 atoms): 45 s on one H100.", "r²SCAN displacements of hydrogen in our DFT code (283 atoms): 289 s on 16 vCPUs (AMD EPYC 9755)."]}